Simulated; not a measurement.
{"formula": "LiCo(SO4)F", "space_group": "P-1", "property": "infrared spectrum", "method": {"name": "r²SCAN+U (U = 2.3 eV on Co), from the harmonic vibrations at Γ and the Born charges, with those charges from Berry phases, and with the electronic permittivity in HSE06", "program": "dft", "known_error": "In our tests of r²SCAN on 200 measured infrared and Raman lines of 41 crystals, half of the frequencies were within 1.6% and nine in ten within 7%, soft ones worst, but no intensity was compared with a measurement; none of those tests was on a magnet."}, "notes": ["In our tests HSE06's electronic permittivity was 5% below the measured one in MnO, and 7 to 25% below PBEsol+U's in four oxides.", "By symmetry, the optical modes are 21Ag, seen in Raman spectra alone; and 24Au, seen in infrared spectra alone.", "Only a few kinds of bond are examined in naming a mode's motion, so it may also stretch others.", "The lines are at their harmonic, transverse frequencies. Stability away from Γ wasn't calculated. Intensities are areas, averaged over directions and for a mole of the formula as it's written. A relative one has the largest as 100, and is null where symmetry forbids the line. Only the main shares of the kinetic energy are given.", "The remaining notes are on the crystal's structure and ground state.", "In our tests on oxides, the gap in r²SCAN with a U missed measured ones by 0.5 eV on average, and was about as often too wide as too narrow.", "r²SCAN+U can choose the wrong magnetic order, or give one to a crystal that really has none."], "caution": "Some of these results are doubtful; see the notes after them.", "values": {"infrared_active_lines": 24, "strongest_line_cm-1": 1145, "its_intensity_km_per_mol": 967, "total_intensity_km_per_mol": 4298, "highest_polar_longitudinal_frequency_cm-1": 1245, "lines": [{"frequency_cm-1": 86, "symmetry": "Ag", "relative_intensity": null, "raman_active": true, "kinetic_energy": "O 73%"}, {"frequency_cm-1": 99, "symmetry": "Au", "relative_intensity": 2, "raman_active": false, "kinetic_energy": "O 66%, Co 24%", "motion": "turns SO₄ groups"}, {"frequency_cm-1": 133, "symmetry": "Ag", "relative_intensity": null, "raman_active": true, "kinetic_energy": "O 60%, S 22%", "motion": "shifts SO₄ groups"}, {"frequency_cm-1": 134, "symmetry": "Au", "relative_intensity": 1, "raman_active": false, "kinetic_energy": "Co 50%, O 37%"}, {"frequency_cm-1": 160, "symmetry": "Au", "relative_intensity": 2, "raman_active": false, "kinetic_energy": "Co 46%, O 35%"}, {"frequency_cm-1": 166, "symmetry": "Ag", "relative_intensity": null, "raman_active": true, "kinetic_energy": "O 83%", "motion": "turns SO₄ groups"}, {"frequency_cm-1": 174, "symmetry": "Au", "relative_intensity": 3, "raman_active": false, "kinetic_energy": "Co 54%, O 36%"}, {"frequency_cm-1": 187, "symmetry": "Au", "relative_intensity": 11, "raman_active": false, "kinetic_energy": "Co 51%, F 29%, O 19%"}, {"frequency_cm-1": 195, "symmetry": "Ag", "relative_intensity": null, "raman_active": true, "kinetic_energy": "O 67%"}, {"frequency_cm-1": 206, "symmetry": "Ag", "relative_intensity": null, "raman_active": true, "kinetic_energy": "O 49%, F 37%"}, {"frequency_cm-1": 208, "symmetry": "Au", "relative_intensity": 9, "raman_active": false, "kinetic_energy": "Co 54%, F 19%, O 16%"}, {"frequency_cm-1": 214, "symmetry": "Au", "relative_intensity": 4, "raman_active": false, "kinetic_energy": "F 49%, Co 23%, O 20%"}, {"frequency_cm-1": 225, "symmetry": "Ag", "relative_intensity": null, "raman_active": true, "kinetic_energy": "O 58%, F 26%"}, {"frequency_cm-1": 233, "symmetry": "Ag", "relative_intensity": null, "raman_active": true, "kinetic_energy": "O 54%, F 22%"}, {"frequency_cm-1": 242, "symmetry": "Au", "relative_intensity": 5, "raman_active": false, "kinetic_energy": "Co 39%, O 33%, Li 15%"}, {"frequency_cm-1": 261, "symmetry": "Au", "relative_intensity": 9, "raman_active": false, "kinetic_energy": "O 47%, Co 28%, Li 21%"}, {"frequency_cm-1": 261, "symmetry": "Ag", "relative_intensity": null, "raman_active": true, "kinetic_energy": "Li 63%, F 28%"}, {"frequency_cm-1": 285, "symmetry": "Au", "relative_intensity": 5, "raman_active": false, "kinetic_energy": "O 55%, Li 20%"}, {"frequency_cm-1": 286, "symmetry": "Au", "relative_intensity": 9, "raman_active": false, "kinetic_energy": "Li 40%, Co 34%, O 24%"}, {"frequency_cm-1": 301, "symmetry": "Ag", "relative_intensity": null, "raman_active": true, "kinetic_energy": "Li 44%, O 34%, F 21%"}, {"frequency_cm-1": 336, "symmetry": "Au", "relative_intensity": 25, "raman_active": false, "kinetic_energy": "Li 56%, Co 26%"}, {"frequency_cm-1": 357, "symmetry": "Ag", "relative_intensity": null, "raman_active": true, "kinetic_energy": "Li 61%, F 21%, O 16%"}, {"frequency_cm-1": 381, "symmetry": "Au", "relative_intensity": 4, "raman_active": false, "kinetic_energy": "F 45%, Co 31%, Li 18%", "motion": "stretches Co–F"}, {"frequency_cm-1": 424, "symmetry": "Ag", "relative_intensity": null, "raman_active": true, "kinetic_energy": "F 74%", "motion": "stretches Co–F"}, {"frequency_cm-1": 446, "symmetry": "Ag", "relative_intensity": null, "raman_active": true, "kinetic_energy": "O 87%", "motion": "bends SO₄ groups"}, {"frequency_cm-1": 452, "symmetry": "Au", "relative_intensity": 23, "raman_active": false, "kinetic_energy": "F 60%, Co 17%", "motion": "stretches Co–F"}, {"frequency_cm-1": 463, "symmetry": "Au", "relative_intensity": 4, "raman_active": false, "kinetic_energy": "O 86%", "motion": "bends SO₄ groups"}, {"frequency_cm-1": 471, "symmetry": "Ag", "relative_intensity": null, "raman_active": true, "kinetic_energy": "O 92%", "motion": "bends SO₄ groups"}, {"frequency_cm-1": 491, "symmetry": "Au", "relative_intensity": 4, "raman_active": false, "kinetic_energy": "O 93%", "motion": "bends SO₄ groups"}, {"frequency_cm-1": 520, "symmetry": "Ag", "relative_intensity": null, "raman_active": true, "kinetic_energy": "Li 68%, F 18%"}, {"frequency_cm-1": 526, "symmetry": "Au", "relative_intensity": 30, "raman_active": false, "kinetic_energy": "Li 69%, F 21%"}, {"frequency_cm-1": 612, "symmetry": "Au", "relative_intensity": 4, "raman_active": false, "kinetic_energy": "O 73%, S 25%", "motion": "bends SO₄ groups"}, {"frequency_cm-1": 615, "symmetry": "Au", "relative_intensity": 10, "raman_active": false, "kinetic_energy": "O 77%, S 20%", "motion": "bends SO₄ groups"}, {"frequency_cm-1": 617, "symmetry": "Ag", "relative_intensity": null, "raman_active": true, "kinetic_energy": "O 75%, S 21%", "motion": "bends SO₄ groups"}, {"frequency_cm-1": 634, "symmetry": "Ag", "relative_intensity": null, "raman_active": true, "kinetic_energy": "O 79%, S 19%", "motion": "bends SO₄ groups"}, {"frequency_cm-1": 640, "symmetry": "Au", "relative_intensity": 5, "raman_active": false, "kinetic_energy": "O 77%, S 21%", "motion": "bends SO₄ groups"}, {"frequency_cm-1": 644, "symmetry": "Ag", "relative_intensity": null, "raman_active": true, "kinetic_energy": "O 76%, S 20%", "motion": "bends SO₄ groups"}, {"frequency_cm-1": 991, "symmetry": "Au", "relative_intensity": 7, "raman_active": false, "kinetic_energy": "O 97%", "motion": "stretches S–O symmetrically"}, {"frequency_cm-1": 993, "symmetry": "Ag", "relative_intensity": null, "raman_active": true, "kinetic_energy": "O 96%", "motion": "stretches S–O symmetrically"}, {"frequency_cm-1": 1047, "symmetry": "Ag", "relative_intensity": null, "raman_active": true, "kinetic_energy": "O 58%, S 42%", "motion": "stretches S–O antisymmetrically"}, {"frequency_cm-1": 1077, "symmetry": "Au", "relative_intensity": 95, "raman_active": false, "kinetic_energy": "O 56%, S 44%", "motion": "stretches S–O antisymmetrically"}, {"frequency_cm-1": 1097, "symmetry": "Ag", "relative_intensity": null, "raman_active": true, "kinetic_energy": "O 55%, S 44%", "motion": "stretches S–O antisymmetrically"}, {"frequency_cm-1": 1098, "symmetry": "Au", "relative_intensity": 75, "raman_active": false, "kinetic_energy": "O 56%, S 44%", "motion": "stretches S–O antisymmetrically"}, {"frequency_cm-1": 1145, "symmetry": "Au", "relative_intensity": 100, "raman_active": false, "kinetic_energy": "O 58%, S 41%", "motion": "stretches S–O antisymmetrically"}, {"frequency_cm-1": 1174, "symmetry": "Ag", "relative_intensity": null, "raman_active": true, "kinetic_energy": "O 56%, S 43%", "motion": "stretches S–O antisymmetrically"}]}, "structure": {"cell": {"a": 5.163, "b": 5.433, "c": 7.217, "alpha": 106.47, "beta": 108.25, "gamma": 99.05}, "sites": [["Li", "2i", 0.281, 0.6485, 0.3049], ["Co", "1a", 0, 0, 0], ["Co", "1b", 0, 0, 0.5], ["S", "2i", 0.3231, 0.6441, 0.7525], ["O", "2i", 0.088, 0.646, 0.8292], ["O", "2i", 0.2861, 0.7824, 0.5995], ["O", "2i", 0.3208, 0.3643, 0.6456], ["O", "2i", 0.4027, 0.2314, 0.0729], ["F", "2i", 0.1296, 0.918, 0.2604]], "relaxed_in": "r²SCAN+U (U = 2.3 eV on Co)", "starting_structure": "a calculated one from the Materials Project"}, "ground_state": {"method": "r²SCAN+U", "program": "dft", "energy_above_hull_meV_per_atom": 6, "magnetic_order": "antiferromagnetic"}, "notes_on_the_results": {"notes": ["The second strongest line, at 1077 cm⁻¹, is 95% as strong as the strongest, so a small error could make them change places.", "The Born charges, as means over directions and each element's atoms, are 1.13 for Li, 2.35 for Co, 3.66 for S, −1.50 for O and −1.13 for F. A line's dipole needn't follow from the mean Born charges, since their principal values run from 1.91 to 2.79 for Co, from −2.61 to −0.89 for O and from −1.64 to −0.78 for F."]}, "run_times": {"this_property": ["r²SCAN+U finite-difference Γ-point phonons with their ground state (32 atoms, 36 k-points, spin-polarised): 33 min on 16 vCPUs (AMD EPYC).", "r²SCAN+U single point with Berry-phase polarisation, 49 runs (32 atoms, 48 k-points, spin-polarised): 21 to 50 s each on 16 vCPUs, summing to 33 min.", "HSE06 single point (32 atoms, 8 k-points, spin-polarised): 8.0 min on 16 vCPUs (AMD EPYC).", "HSE06 DFPT permittivity and Born charges with their ground state (32 atoms, 8 k-points, further k-points of its own for the field's response, spin-polarised): 4.3 min on 32 vCPUs (AMD EPYC).", "Together these used 22 vCPU-hours."]}}